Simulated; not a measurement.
{"formula": "NaCuTe", "space_group": "P4/nmm", "property": "infrared spectrum", "method": {"name": "r²SCAN, from the harmonic vibrations at Γ and the Born charges", "program": "dft", "known_error": "In our tests of r²SCAN on 200 measured infrared and Raman lines of 41 crystals, half of the frequencies were within 1.6% and nine in ten within 7%, soft ones worst, but no intensity was compared with a measurement."}, "notes": ["By symmetry, the optical modes are 2A1g + B1g + 3Eg, seen in Raman spectra alone; and 2A2u + 2Eu, seen in infrared spectra alone.", "Only a few kinds of bond are examined in naming a mode's motion, so it may also stretch others.", "The lines are at their harmonic, transverse frequencies, and a negative one is imaginary. Stability away from Γ wasn't calculated. Intensities are areas, averaged over directions and for a mole of the formula as it's written. A relative one has the largest as 100, and is null where symmetry forbids the line. Brackets give the direction of the field that is absorbed. Only the main shares of the kinetic energy are given.", "The values leave out spin–orbit coupling.", "The remaining notes are on the crystal's structure and ground state.", "A real form can lie above another if it is made at high pressure or temperature. DFT can also misrank two forms, as r²SCAN puts rutile above anatase, and hcp Co above bcc.", "r²SCAN puts Cu's and Ag's filled d levels too high, so such a compound's gap is typically 0.6 to 1.1 eV too narrow, and can close.", "With spin–orbit coupling a gap in r²SCAN is usually too narrow, so it needn't be nearer the real one than the gap without."], "caution": "Some of these results are doubtful; see the notes after them.", "values": {"infrared_active_lines": 4, "strongest_line_cm-1": null, "as_calculated_for_the_unstable_structure": {"strongest_line_cm-1": 154, "its_intensity_km_per_mol": 178, "total_intensity_km_per_mol": 343, "highest_polar_longitudinal_frequency_cm-1": 182, "lines": [{"frequency_cm-1": -27, "symmetry": "Eg", "relative_intensity": null, "raman_active": true, "kinetic_energy": "Cu 61%, Te 37%"}, {"frequency_cm-1": 96, "symmetry": "Eu (⊥ c)", "relative_intensity": 30, "raman_active": false, "kinetic_energy": "Cu 70%, Te 24%", "motion": "stretches Cu–Te"}, {"frequency_cm-1": 102, "symmetry": "B1g", "relative_intensity": null, "raman_active": true, "kinetic_energy": "Cu 100%", "motion": "stretches Cu–Te"}, {"frequency_cm-1": 106, "symmetry": "Eg", "relative_intensity": null, "raman_active": true, "kinetic_energy": "Te 42%, Cu 35%, Na 23%", "motion": "stretches Cu–Te"}, {"frequency_cm-1": 120, "symmetry": "A2u (∥ c)", "relative_intensity": 47, "raman_active": false, "kinetic_energy": "Te 40%, Cu 37%, Na 23%", "motion": "stretches Cu–Te"}, {"frequency_cm-1": 123, "symmetry": "A1g", "relative_intensity": null, "raman_active": true, "kinetic_energy": "Te 87%"}, {"frequency_cm-1": 146, "symmetry": "A2u (∥ c)", "relative_intensity": 15, "raman_active": false, "kinetic_energy": "Na 66%, Cu 34%"}, {"frequency_cm-1": 151, "symmetry": "A1g", "relative_intensity": null, "raman_active": true, "kinetic_energy": "Na 87%"}, {"frequency_cm-1": 154, "symmetry": "Eu (⊥ c)", "relative_intensity": 100, "raman_active": false, "kinetic_energy": "Na 84%, Te 16%"}, {"frequency_cm-1": 166, "symmetry": "Eg", "relative_intensity": null, "raman_active": true, "kinetic_energy": "Na 75%, Te 20%"}]}}, "structure": {"origin_choice": 2, "cell": {"a": 4.361, "c": 7.106}, "sites": [["Na", "2c", 0.25, 0.25, 0.3261], ["Cu", "2a", 0.75, 0.25, 0], ["Te", "2c", 0.25, 0.25, 0.7781]], "relaxed_in": "r²SCAN", "starting_structure": "a measured one from the Crystallography Open Database"}, "ground_state": {"method": "r²SCAN", "program": "dft", "energy_above_hull_meV_per_atom": 34, "magnetic_order": "none"}, "notes_on_the_results": {"notes": ["No line or strength counts as a value, since the structure is unstable.", "The Born charges, as means over directions and each element's atoms, are 1.20 for Na, 1.00 for Cu and −2.20 for Te. A line's dipole needn't follow from the mean Born charges, since their principal values run from 0.67 to 1.17 for Cu.", "An imaginary frequency means that in r²SCAN the crystal would distort along that vibration. Moving the atoms along the vibration at 27i cm⁻¹ would lower the space group to C2/m or P2_1/m, or further, depending on how its components are combined.", "The remaining notes are on the crystal's structure and ground state.", "Another structure of this formula, one built by analogy with a form of KCuTe, in space group P6_3/mmc, lies 16 meV per atom below the crystal."]}, "run_times": {"this_property": ["r²SCAN DFPT Γ-point phonons, permittivity and Born charges with their ground state (6 atoms, 150 k-points, 700-point k-mesh for the density and further k-points of its own for the field's response): 50 s on 16 vCPUs (Intel Xeon)."]}}